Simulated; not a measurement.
{"formula": "LaZr3F15", "space_group": "R3m", "property": "band gap", "method": {"name": "HSE06, without phonons or spin–orbit coupling, but for the values that name the coupling", "program": "dft"}, "notes": ["HSE06's band edges were sought on its k-mesh, at points where the ground state's bands lie at or near their edges, and where its own levels pointed to a narrower gap. So a place that symmetry doesn't fix is usually taken from those bands, and is only rough.", "Coordinates of k are in the reciprocal axes of the conventional cell."], "values": {"band_gap_eV": 8.29, "gap_type": "indirect", "valence_top_at": "near k = (1, 0, 0.23)", "conduction_bottom_at": "near k = (0.33, 0.33, 0.5)", "least_direct_gap_eV": 8.34, "least_direct_gap_at": "near k = (0.67, 0.33, 0.33)", "band_gap_with_spin_orbit_eV": 8.27}, "structure": {"cell": {"a": 12.407, "c": 6.213}, "sites": [["La", "3a", 0, 0, 0.0217], ["Zr", "9b", 0.1442, 0.8558, 0.5161], ["F", "9b", 0.0741, 0.9259, 0.3107], ["F", "9b", 0.0801, 0.9199, 0.755], ["F", "9b", 0.2189, 0.7811, 0.7028], ["F", "18c", 0.0802, 0.3746, 0.2954]], "relaxed_in": "r²SCAN", "starting_structure": "a calculated one from the Open Quantum Materials Database"}, "ground_state": {"method": "r²SCAN", "program": "dft", "energy_above_hull_meV_per_atom": 23, "band_gap_eV": 6.7, "magnetic_order": "none"}, "notes_on_the_results": {"notes": ["The gap with spin–orbit coupling is HSE06's, less the 0.02 eV that the coupling takes from the gap in r²SCAN on this structure."], "on_the_method": {"known_error": "In our tests on 19 halides to which it gave over 6 eV, HSE06 was 2 eV narrower than the measured gap on average."}}, "run_times": {"this_property": ["HSE06 single point with band energies (19 atoms, 3×3×3 k-mesh, bands at 5 k-points): 39 s on 16 vCPUs (AMD EPYC).", "r²SCAN+SOC single point with band energies (19 atoms, 54 k-points, with a search for the band edges over many further k-points): 66 s on 16 vCPUs (AMD EPYC).", "Together these used 28 vCPU-minutes.", "Of these, the runs added for a study of the band edges with spin–orbit coupling (methods run: r²SCAN+SOC) used 18 vCPU-minutes.", "A calculation may also rest on runs that weren't added for it."]}}